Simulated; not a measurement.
{"formula": "Ca2TiO4", "space_group": "Fddd", "property": "large polarons", "method": {"name": "r²SCAN, by Fröhlich's model and Feynman's solution of it, from the band masses, the Born charges and the vibrations at Γ", "program": "dft", "known_error": "In our tests on six simple semiconductors and halides, the electrons' coupling lay within 20% of the value that follows from measurements in five (listed by Devreese, arXiv:cond-mat/0004497) and was half of it in CuCl (whose measured phonon we took from memory), and holes, edges of d or f bands and compounds of Pb, Bi or Po weren't tested."}, "notes": ["Masses are in electron masses, at the polar phonons' energy from each band edge, and α is the Fröhlich coupling. The model leaves out short-range forces, which can trap a carrier whatever its α.", "Here k is in the reciprocal vectors of the cell that is given.", "The remaining notes are on the crystal's structure and ground state.", "In a wide-gap oxide of Ti, V, Nb, Ta, Mo or W, the gap in r²SCAN is typically 0 to 15% below the measured edge of absorption, by our tests."], "caution": "The crystal's structure or ground state is in some doubt; see the notes after the results.", "structure": {"origin_choice": 2, "cell": {"a": 6.374, "b": 10.242, "c": 12.304}, "sites": [["Ca", "16f", 0.125, 0.4365, 0.125], ["Ti", "8a", 0.125, 0.125, 0.125], ["O", "32h", 0.0361, 0.2596, 0.4498]], "relaxed_in": "r²SCAN", "starting_structure": "a calculated one from the Alexandria database"}, "values": {"electron_frohlich_coupling": 2.42, "electron_polaron_binding_meV": 159, "electron_polaron_mass_m_e": 1.1, "hole_frohlich_coupling": null, "hole_polaron_binding_meV": null, "hole_polaron_mass_m_e": null, "mean_longitudinal_polar_phonon_meV": 64}, "ground_state": {"method": "r²SCAN", "program": "dft", "energy_above_hull_meV_per_atom": 47, "magnetic_order": "none"}, "notes_on_the_results": {"notes": ["ε∞ is 3.39 and ε₀ is 9.96, and 1/ε∞ − 1/ε₀, as a mean over directions, is 0.193. The longitudinal polar modes that screen most lie between 35 and 101 meV.", "Electrons, at Γ: the conductivity mass is 0.69, and α uses ⟨√m⟩² = 0.70. Summed over the polar modes, α is 2.42, and with a mean phonon of 64 meV the length √(ħ/2mω) is 9.3 Å. The polaron is bound by 159 meV, and its mass is 1.1.", "Holes, at a point near k = (0, 0.54, 0): the conductivity mass is 2.3, and α uses ⟨√m⟩² = 2.4. Summed over the polar modes, α is 4.45, and with a mean phonon of 64 meV the length √(ħ/2mω) is 5.0 Å. The polaron is bound by 302 meV, and its mass is 7.2. So heavy a carrier, with so short a length, may really be a small polaron, which this model doesn't describe. None of these numbers for the holes counts as a value, since in r²SCAN another valley at a point near k = (0.63, 0, 0.01), or a flat stretch of the band, lies within 0.05 eV of their edge, and the model leaves that out.", "The remaining notes are on the crystal's structure and ground state.", "The crystal lies 47 meV per atom above another structure of this formula, one built by analogy with a form of Ca₂GeO₄, in space group Pnma."]}, "run_times": {"this_property": ["r²SCAN DFPT Γ-point phonons, permittivity and Born charges with their ground state (14 atoms, 45 k-points, further k-points of its own for the field's response): 23 s on 16 vCPUs (Intel Xeon).", "r²SCAN single point with band energies, 4 runs (14 atoms, 45 k-points): from 7 s (bands at 11 k-points) to 27 s (bands at 56 k-points) on 4 vCPUs (Intel Xeon), summing to 52 s.", "r²SCAN single point with band energies (14 atoms, 45 k-points, bands at 98 k-points): 9 s on 16 vCPUs (Intel Xeon).", "Together these used 12 vCPU-minutes."]}}